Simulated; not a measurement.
{"material": "amorphous SiO₂/largely crystalline HfO₂ with an oxide layer of 75% Dy and 25% Sr", "family": "dipole layers between amorphous silica and largely crystalline hafnia", "design": {"dopant": "Dy", "codopant": "Sr", "share": 25}, "added_cations_1e14_per_cm2": {"Dy": 5.44, "Sr": 1.81}, "method": "Learned potentials made this structure. NEP89 quenched the two films, and PET-MAD relaxed them, and then, with every mass set to 25 u, melted the middle of the stack at 5000 K, held it at 3200 K for 4.5 ps, cooled it to 1400 K in 9 ps and then to 100 K, and relaxed it. r²SCAN in our DFT code at 500 eV (PAW, Γ point, dipole correction) then relaxed it for up to 12 steps, towards 0.12 eV/Å. Atoms tagged 0 stayed where the potentials put them, and those tagged 2 moved as one body. The undoped stacks' and crystalline oxides' values were calculated beforehand in our DFT code, with the same PAW files. A threshold shift is the vacuum step of a blank, which is the same stack with a layer of HfO₂, less this stack's. The learned potential is poor for open 4f shells, so it melted Y in place of Dy, and only the DFT relaxation tells the two apart. There Dy is trivalent, with its 4f electrons held in the core, so their levels are left out of the gap.", "check_against_measurements": "This method missed its check: for six elements, differences between mean shifts were 0.32 V off, where 0.25 was allowed and predicting no change gives 0.44. That supports a large change's direction, and not its size. The other quantities are unchecked. Measured with Dy alone, in other stacks: about −0.25 V from a 1 nm cap, of which an unknown share reached the interface (Van Elshocht et al., Journal of Vacuum Science and Technology B 27, 209, 2009). Measured with Sr alone, in other stacks: the most negative of five caps of unknown dose (Kirsch et al., Applied Physics Letters, 2008), whose shifts were 0.25 to 0.6 V in size (Sivasubramani et al., VLSI Symposium 2007).", "limits": "There is no silicon channel, gate metal or fixed charge, and the layer was put at the interface by hand. The potentials have no explicit long-range electrostatics. PET-MAD's energies favour large dipoles more than r²SCAN's do, so it probably exaggerates differences between layers. The slab's free faces can set its gap. The melt's height is fixed by an assumed volume for each oxide, which the added thickness mostly repeats.", "note": "This is one small glass. Its step scatters from glass to glass by 0.6 to 1.2 V, depending on the layer, so only the mean of many is a prediction. A state's shares are as our DFT code divides it among the atoms, and another division would give other shares.", "caution": "Some of these results are doubtful; see the notes after them.", "zero_of_the_shifts": "The blank only adds HfO₂ to HfO₂, which should shift nothing, yet its vacuum step lies 0.26 ± 0.05 V from that of the stack with no layer, for an unknown cause. So the zero of these shifts is unsure by about that much, and those from the blank were mostly more negative than the measured ones.", "threshold_shift_of_all_cells_V": {"mean": -0.654, "standard_error": 0.077, "cells": 128, "mean_from_the_stack_with_no_layer": -0.39}, "r2SCAN": {"vacuum_step_hafnia_less_silica_eV": -1.469, "slab_gap_eV": 4.073, "highest_filled_state_shares": {"O": 0.94, "Si": 0.03, "Hf": 0.01, "Dy": 0.01, "Sr": 0.0}, "lowest_empty_state_shares": {"O": 0.46, "Si": 0.0, "Hf": 0.47, "Dy": 0.01, "Sr": 0.06}, "threshold_shift_V": -0.075, "largest_force_left_eV_per_angstrom": 0.054, "dopants": {"Dy": {"effective_coordination_number": 5.28, "oxygen_bond_angstrom": 2.256, "share_of_its_oxygens_on_Si": 0.54, "share_of_its_oxygens_on_Hf": 0.57}, "Sr": {"effective_coordination_number": 6.16, "oxygen_bond_angstrom": 2.593, "share_of_its_oxygens_on_Si": 0.31, "share_of_its_oxygens_on_Hf": 0.77}}, "Si_O_Si_bridges": 41, "oxygens_on_one_Si": 14, "O_O_bonds": 0}, "structure_from_the_learned_potentials": {"cell_angstrom": [10.5, 10.5, 29.0], "elements": "O Si Si Si O O O Si O O O O O O O Si O O Si Si O O Si O O Si O O Si O Si O Si O Si O O O Si O O O O O Si Si O O O Si O O O O Si O O Si O O O O O Si O Si O Si Si Si O O O O O Hf O Hf O O Hf Hf Hf Hf Hf O O O Hf O O O O Hf O Hf O O O O O O O O O O O O O Hf O Hf Hf O Hf Hf O O O O Hf Hf O O O Hf O O Hf O Hf Hf Hf O O O Hf O O O O Hf O O O O O O O O O O Dy Dy O O Dy Dy Sr O Dy Sr Dy", "tags": "1110101001101010110001001000111010000111111011110110101010000101001110101111211111112121212222212212122212221221222111112111222111222211221221211111111111111111111", "positions_angstrom": [[9.765, 8.7, 18.485], [6.251, 8.418, 10.223], [9.713, 8.085, 16.998], [6.634, 8.382, 7.363], [4.352, 10.021, 13.016], [3.826, 2.789, 8.678], [7.374, 8.689, 11.334], [9.465, 2.589, 8.13], [0.504, 2.255, 7.667], [1.253, 4.689, 14.782], [1.594, 6.765, 10.055], [0.215, 10.23, 7.624], [6.022, 6.824, 10.111], [9.564, 5.928, 5.943], [2.562, 8.532, 12.118], [0.152, 10.073, 5.989], [0.28, 1.613, 12.098], [5.625, 2.206, 12.687], [8.408, 1.641, 5.694], [4.251, 2.934, 7.138], [5.741, 6.997, 7.365], [4.811, 9.055, 10.644], [5.97, 5.375, 7.286], [7.142, 5.053, 6.222], [7.618, 5.085, 11.241], [5.689, 0.572, 5.956], [8.088, 7.968, 6.819], [10.138, 7.206, 8.254], [9.4, 1.821, 11.282], [1.446, 4.896, 12.15], [6.327, 5.256, 10.288], [8.391, 1.663, 7.329], [2.698, 2.699, 9.824], [6.766, 9.087, 8.805], [2.854, 0.858, 6.001], [1.548, 0.157, 5.329], [4.211, 0.313, 5.286], [1.745, 1.31, 9.752], [10.478, 7.138, 9.82], [8.465, 2.812, 12.211], [5.154, 4.377, 11.016], [9.906, 8.414, 10.63], [1.801, 4.035, 9.754], [4.683, 4.481, 6.839], [0.592, 5.36, 13.47], [4.229, 8.671, 12.127], [7.024, 4.604, 13.788], [9.453, 2.441, 9.747], [3.076, 2.492, 6.076], [4.6, 3.314, 12.128], [10.076, 5.621, 10.372], [6.43, 4.784, 8.721], [8.473, 8.636, 16.114], [9.149, 4.119, 7.734], [8.142, 4.374, 12.614], [2.651, 0.53, 7.612], [0.453, 8.677, 16.184], [9.586, 7.378, 6.72], [9.504, 0.503, 5.295], [8.792, 3.213, 5.295], [6.974, 1.133, 5.105], [0.67, 7.007, 13.44], [6.045, 9.573, 6.45], [1.802, 8.159, 13.567], [5.433, 1.809, 6.992], [8.686, 4.574, 6.24], [8.764, 0.351, 10.975], [8.848, 9.328, 11.547], [1.169, 5.257, 10.605], [1.196, 0.878, 8.246], [9.239, 9.382, 13.081], [10.424, 8.464, 5.823], [8.705, 5.07, 19.559], [8.373, 2.663, 20.136], [1.525, 2.664, 20.255], [6.588, 9.108, 19.655], [10.138, 1.354, 22.08], [3.186, 3.834, 19.738], [10.214, 1.455, 18.896], [0.778, 3.599, 17.813], [1.481, 1.691, 17.92], [10.278, 3.68, 19.643], [5.062, 1.218, 17.687], [6.46, 9.067, 16.203], [6.638, 5.133, 23.468], [3.404, 2.444, 18.108], [4.889, 9.085, 23.833], [4.737, 10.331, 19.271], [4.889, 7.717, 22.362], [3.303, 7.957, 17.776], [3.133, 3.882, 21.882], [6.638, 6.601, 22.074], [10.141, 3.882, 21.885], [10.137, 5.131, 23.471], [3.136, 1.353, 22.077], [5.218, 0.942, 14.182], [4.885, 3.836, 23.833], [1.39, 9.082, 23.834], [3.214, 1.586, 14.008], [10.137, 6.601, 22.078], [6.671, 2.506, 18.198], [1.39, 3.835, 23.845], [1.387, 1.024, 23.895], [8.388, 1.028, 23.894], [1.31, 9.689, 13.977], [8.384, 6.28, 23.892], [6.645, 3.88, 21.885], [4.889, 1.026, 23.887], [4.974, 3.114, 20.224], [4.888, 2.467, 22.361], [6.645, 9.13, 21.879], [8.257, 1.231, 18.364], [1.387, 7.716, 22.36], [1.386, 6.278, 23.892], [8.388, 7.718, 22.36], [9.865, 6.775, 19.528], [4.623, 10.27, 16.249], [2.845, 7.73, 14.722], [8.242, 7.711, 20.315], [6.775, 10.446, 17.76], [10.138, 10.378, 23.465], [3.214, 8.872, 19.578], [1.967, 10.352, 18.776], [4.082, 5.216, 16.068], [3.139, 6.602, 22.078], [6.64, 10.382, 23.464], [10.14, 9.131, 21.878], [8.212, 10.385, 19.86], [6.836, 4.0, 19.689], [1.577, 1.051, 16.13], [1.387, 2.469, 22.369], [8.39, 2.471, 22.367], [3.137, 10.378, 23.464], [8.393, 3.836, 23.844], [9.827, 6.522, 17.427], [1.296, 8.059, 20.214], [3.137, 5.131, 23.469], [6.641, 1.353, 22.074], [6.297, 5.122, 18.165], [4.889, 6.278, 23.895], [8.391, 9.085, 23.835], [4.928, 6.423, 17.548], [3.137, 9.13, 21.877], [4.899, 7.904, 20.271], [3.384, 2.481, 11.295], [6.871, 10.403, 14.723], [5.672, 7.31, 15.732], [0.821, 5.376, 19.743], [8.841, 1.398, 16.443], [6.322, 7.97, 18.043], [9.523, 4.97, 13.268], [4.946, 7.373, 12.651], [5.109, 5.947, 14.137], [3.052, 3.339, 15.209], [3.993, 4.162, 13.368], [5.212, 2.275, 15.818], [10.486, 10.042, 19.969], [9.615, 10.276, 14.926], [7.449, 3.461, 15.925], [3.537, 5.446, 18.77], [2.153, 0.621, 12.437], [1.674, 5.875, 16.998], [2.53, 9.448, 16.103]]}, "structure_after_r2SCAN": {"cell_angstrom": [10.5, 10.5, 29.0], "elements": "O Si Si Si O O O Si O O O O O O O Si O O Si Si O O Si O O Si O O Si O Si O Si O Si O O O Si O O O O O Si Si O O O Si O O O O Si O O Si O O O O O Si O Si O Si Si Si O O O O O Hf O Hf O O Hf Hf Hf Hf Hf O O O Hf O O O O Hf O Hf O O O O O O O O O O O O O Hf O Hf Hf O Hf Hf O O O O Hf Hf O O O Hf O O Hf O Hf Hf Hf O O O Hf O O O O Hf O O O O O O O O O O Dy Dy O O Dy Dy Sr O Dy Sr Dy", "tags": "1110101001101010110001001000111010000111111011110110101010000101001110101111211111112121212222212212122212221221222111112111222111222211221221211111111111111111111", "positions_angstrom": [[9.667, 8.723, 18.261], [6.175, 8.45, 10.193], [9.556, 8.086, 16.78], [6.634, 8.382, 7.363], [4.174, 10.154, 12.826], [3.826, 2.789, 8.678], [7.262, 8.7, 11.345], [9.465, 2.589, 8.13], [0.504, 2.255, 7.667], [1.185, 4.795, 14.691], [1.51, 6.764, 10.09], [0.215, 10.23, 7.624], [5.923, 6.862, 10.064], [9.564, 5.928, 5.943], [2.424, 8.637, 11.914], [0.152, 10.073, 5.989], [0.103, 1.613, 12.144], [5.504, 2.279, 12.63], [8.408, 1.641, 5.694], [4.251, 2.934, 7.138], [5.741, 6.997, 7.365], [4.728, 9.14, 10.49], [5.97, 5.375, 7.286], [7.142, 5.053, 6.222], [7.557, 5.169, 11.196], [5.689, 0.572, 5.956], [8.088, 7.968, 6.819], [10.138, 7.206, 8.254], [9.264, 1.833, 11.268], [1.314, 4.792, 12.067], [6.266, 5.31, 10.253], [8.391, 1.663, 7.329], [2.655, 2.734, 9.779], [6.766, 9.087, 8.805], [2.854, 0.858, 6.001], [1.548, 0.157, 5.329], [4.211, 0.313, 5.286], [1.721, 1.323, 9.757], [10.401, 7.145, 9.829], [8.315, 2.86, 12.14], [5.074, 4.454, 10.972], [9.787, 8.418, 10.608], [1.744, 4.056, 9.65], [4.683, 4.481, 6.839], [0.495, 5.378, 13.36], [4.084, 8.792, 11.948], [6.885, 4.707, 13.684], [9.436, 2.441, 9.743], [3.076, 2.492, 6.076], [4.508, 3.398, 12.068], [9.986, 5.608, 10.316], [6.43, 4.784, 8.721], [8.373, 8.814, 15.956], [9.149, 4.119, 7.734], [8.038, 4.425, 12.559], [2.651, 0.53, 7.612], [0.384, 8.45, 15.979], [9.586, 7.378, 6.72], [9.504, 0.503, 5.295], [8.792, 3.213, 5.295], [6.974, 1.133, 5.105], [0.593, 7.015, 13.196], [6.045, 9.573, 6.45], [1.694, 8.19, 13.355], [5.433, 1.809, 6.992], [8.686, 4.574, 6.24], [8.63, 0.368, 10.939], [8.736, 9.348, 11.528], [1.074, 5.232, 10.538], [1.196, 0.878, 8.246], [9.151, 9.411, 13.048], [10.424, 8.464, 5.823], [8.495, 5.123, 19.37], [8.178, 2.734, 19.932], [1.322, 2.739, 20.053], [6.404, 9.202, 19.458], [9.94, 1.45, 21.866], [2.975, 3.87, 19.496], [10.023, 1.535, 18.711], [0.62, 3.656, 17.606], [1.212, 1.706, 17.65], [10.092, 3.747, 19.426], [4.863, 1.293, 17.52], [6.343, 9.161, 16.026], [6.44, 5.229, 23.254], [3.151, 2.49, 17.78], [4.691, 9.181, 23.619], [4.556, 10.421, 19.103], [4.691, 7.813, 22.148], [3.15, 8.035, 17.589], [2.935, 3.979, 21.668], [6.439, 6.697, 21.86], [9.943, 3.978, 21.671], [9.939, 5.228, 23.257], [2.938, 1.449, 21.863], [5.041, 1.003, 14.09], [4.687, 3.932, 23.619], [1.192, 9.178, 23.62], [3.009, 1.625, 14.038], [9.939, 6.697, 21.864], [6.451, 2.577, 18.053], [1.192, 3.931, 23.631], [1.189, 1.12, 23.681], [8.189, 1.124, 23.68], [1.205, 9.697, 13.825], [8.186, 6.376, 23.678], [6.447, 3.976, 21.671], [4.691, 1.122, 23.673], [4.752, 3.154, 19.997], [4.69, 2.563, 22.147], [6.447, 9.226, 21.665], [8.052, 1.322, 18.179], [1.189, 7.812, 22.146], [1.188, 6.374, 23.678], [8.19, 7.815, 22.146], [9.627, 6.821, 19.318], [4.442, 10.349, 16.086], [2.766, 7.767, 14.489], [8.049, 7.804, 20.105], [6.583, 10.531, 17.585], [9.94, 10.475, 23.251], [3.021, 8.964, 19.391], [1.805, 10.453, 18.579], [3.982, 5.341, 15.914], [2.941, 6.698, 21.864], [6.442, 10.478, 23.25], [9.942, 9.227, 21.664], [8.062, 10.435, 19.641], [6.634, 4.067, 19.501], [1.026, 0.826, 15.958], [1.189, 2.565, 22.155], [8.192, 2.567, 22.153], [2.939, 10.474, 23.25], [8.195, 3.932, 23.63], [9.509, 6.524, 17.224], [1.136, 8.152, 20.021], [2.938, 5.227, 23.255], [6.443, 1.449, 21.86], [6.138, 5.193, 17.969], [4.691, 6.374, 23.681], [8.193, 9.181, 23.621], [4.776, 6.532, 17.398], [2.939, 9.226, 21.663], [4.708, 7.978, 20.056], [3.285, 2.565, 11.273], [6.664, 10.442, 14.532], [5.567, 7.4, 15.581], [0.614, 5.461, 19.503], [8.609, 1.55, 16.285], [6.195, 8.043, 17.873], [9.42, 4.99, 13.234], [4.803, 7.505, 12.496], [4.991, 6.081, 13.978], [2.997, 3.492, 15.135], [3.889, 4.25, 13.295], [5.083, 2.374, 15.688], [10.3, 10.098, 19.753], [9.624, 10.428, 14.826], [7.206, 3.671, 15.856], [3.364, 5.491, 18.57], [2.035, 0.709, 12.37], [1.471, 6.003, 16.85], [2.374, 9.442, 15.905]]}, "notes_on_the_results": {"known_limit": "Where our DFT code holds a lanthanide's 4f shell in the core, it uses pslibrary's PAW files with an added f projector. That projector was set by agreement with VASP, so a repeat in VASP isn't wholly independent. "}, "run_times": ["melt and quench of 2 cells with the learned potential PET-MAD, 64 runs (163 atoms): 3,008 to 5,317 s each on 4 vCPUs (AMD EPYC, Intel Xeon).", "r²SCAN relaxation in our DFT code, 128 runs (163 atoms): 132 to 800 s each on 16 vCPUs (AMD EPYC, Intel Xeon).", "HSE06 single point in our DFT code, 4 runs (163 atoms): 485 to 1,202 s each on 16 vCPUs (AMD EPYC, Intel Xeon)."]}